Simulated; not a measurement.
{"formula": "Hg7P6Br4", "space_group": "P2_1/c", "property": "spin–orbit splittings at the band edges", "method": {"name": "r²SCAN with spin–orbit coupling", "program": "dft", "known_error": "In our tests on 11 semiconductors with no atom heavier than tellurium, r²SCAN's split-off energies were typically 5% under the measured ones (in Carrier and Wei, arXiv:cond-mat/0403409), while its gaps are usually too narrow, and its spin splittings have had only one test against measurement (Sakano et al., arXiv:1205.3005)."}, "notes": ["The bands, and so the gap, were made self-consistent with spin–orbit coupling, with no atom moved.", "The crystal has an inversion, which with time reversal keeps every level twofold, so no band's spins are split.", "The remaining notes are on the crystal's structure and ground state.", "The gap in r²SCAN is typically 20 to 30% too narrow, by our tests."], "structure": {"cell": {"a": 8.384, "b": 8.199, "c": 14.389, "beta": 117.02}, "sites": [["Hg", "2a", 0, 0, 0], ["Hg", "4e", 0.0237, 0.1109, 0.2931], ["Hg", "4e", 0.2969, 0.6422, 0.0088], ["Hg", "4e", 0.4963, 0.5579, 0.3265], ["P", "4e", 0.258, 0.739, 0.7593], ["P", "4e", 0.2669, 0.6442, 0.6198], ["P", "4e", 0.314, 0.5211, 0.8577], ["Br", "4e", 0.1908, 0.1333, 0.6157], ["Br", "4e", 0.2715, 0.0975, 0.9176]], "relaxed_in": "r²SCAN", "starting_structure": "a calculated one from the Materials Cloud three-dimensional crystals database, as copied in the data set Massive Atomic Diversity"}, "values": {"r²SCAN_gap_without_the_coupling_eV": 1.88, "r²SCAN_gap_with_the_coupling_eV": 1.93, "valence_top_at": "Γ", "conduction_bottom_at": "Γ", "valence_spin_splitting_meV": 0, "valence_spin_splitting_coefficient_α_eV_Å": 0, "conduction_spin_splitting_meV": 0, "conduction_spin_splitting_coefficient_α_eV_Å": 0}, "ground_state": {"method": "r²SCAN", "program": "dft", "energy_above_hull_meV_per_atom": 0, "magnetic_order": "none"}, "notes_on_the_results": {"notes": ["Without the coupling, neither edge is a threefold level that lies clear of the other bands, so no split-off energy is given."]}, "run_times": {"this_property": ["r²SCAN+SOC single point with band energies (34 atoms, 12 k-points, with a search for the band edges over many further k-points): 49 s on 16 vCPUs (AMD EPYC)."]}}